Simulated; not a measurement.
{"formula": "CsKYb2P2", "space_group": "P4mm", "property": "spin–orbit splittings at the band edges", "method": {"name": "r²SCAN with spin–orbit coupling", "program": "dft", "known_error": "In our tests on 11 semiconductors with no atom heavier than tellurium, r²SCAN's split-off energies were typically 5% under the measured ones (in Carrier and Wei, arXiv:cond-mat/0403409), while its gaps are usually too narrow, and its spin splittings have had only one test against measurement (Sakano et al., arXiv:1205.3005)."}, "notes": ["The bands, and so the gap, were made self-consistent with spin–orbit coupling, with no atom moved.", "The remaining notes are on the crystal's structure and ground state.", "r²SCAN binds trivalent Yb too weakly, by about 0.6 eV for each Yb atom beyond its usual error, and divalent YbCl₂ by 0.4, in our tests against measurement.", "r²SCAN puts ytterbium's filled 4f states too high, so the real gap may be much wider than r²SCAN's."], "values": {"r²SCAN_gap_without_the_coupling_eV": 0.1, "r²SCAN_gap_with_the_coupling_eV": 0.0}, "structure": {"cell": {"a": 4.939, "c": 7.839}, "sites": [["Cs", "1a", 0, 0, 0], ["K", "1b", 0.5, 0.5, 0.2454], ["Yb", "2c", 0.5, 0, 0.6197], ["P", "1a", 0, 0, 0.4453], ["P", "1b", 0.5, 0.5, 0.8003]], "relaxed_in": "r²SCAN+rVV10", "starting_structure": "a calculated one from the Open Quantum Materials Database"}, "ground_state": {"method": "r²SCAN+rVV10", "program": "dft", "energy_above_hull_meV_per_atom": 67, "magnetic_order": "none"}, "notes_on_the_results": {"notes": ["With the coupling any gap is under 0.05 eV in this functional, so there are no band edges to tell of.", "The remaining notes are on the crystal's structure and ground state.", "Spin–orbit coupling takes the ground state's density of states at the Fermi level from 0.00 to 0.79 per eV per atom."]}, "run_times": {"this_property": ["r²SCAN single point, 3 runs (6 atoms): from 5 s (75 k-points) to 15 s (490 k-points) on 4 vCPUs (Intel Xeon), summing to 31 s.", "r²SCAN single point with band energies, 2 runs (6 atoms, 128 k-points): 11 s (bands at 13 k-points) and 31 s (bands at 74 k-points) on 4 vCPUs (Intel Xeon).", "r²SCAN+SOC single point with band energies (6 atoms, 72 k-points, with a search for the band edges over many further k-points): 29 s on 16 vCPUs (Intel Xeon).", "Together these used 13 vCPU-minutes."]}}